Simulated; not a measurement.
{"material": "amorphous SiO₂/largely crystalline HfO₂ with an oxide layer of 50% Nb and 50% Tb", "family": "dipole layers between amorphous silica and largely crystalline hafnia", "design": {"dopant": "Nb", "codopant": "Tb", "share": 50}, "added_cations_1e14_per_cm2": {"Nb": 3.63, "Tb": 3.63}, "method": "Learned potentials made this structure. NEP89 quenched the two films, and PET-MAD relaxed them, and then, with every mass set to 25 u, melted the middle of the stack at 5000 K, held it at 3200 K for 4.5 ps, cooled it to 1400 K in 9 ps and then to 100 K, and relaxed it. r²SCAN in our DFT code at 500 eV (PAW, Γ point, dipole correction) then relaxed it for up to 12 steps, towards 0.12 eV/Å. Atoms tagged 0 stayed where the potentials put them, and those tagged 2 moved as one body. The undoped stacks' and crystalline oxides' values were calculated beforehand in our DFT code, with the same PAW files. A threshold shift is the vacuum step of a blank, which is the same stack with a layer of HfO₂, less this stack's. The learned potential is poor for open 4f shells, so it melted Y in place of Tb, and only the DFT relaxation tells the two apart. There Tb is trivalent, with its 4f electrons held in the core, so their levels are left out of the gap.", "check_against_measurements": "This method missed its check: for six elements, differences between mean shifts were 0.32 V off, where 0.25 was allowed and predicting no change gives 0.44. That supports a large change's direction, and not its size. The other quantities are unchecked. No measured shift was compared for Nb. No measured shift was compared for Tb.", "limits": "There is no silicon channel, gate metal or fixed charge, and the layer was put at the interface by hand. The potentials have no explicit long-range electrostatics. PET-MAD's energies favour large dipoles more than r²SCAN's do, so it probably exaggerates differences between layers. The slab's free faces can set its gap. The melt's height is fixed by an assumed volume for each oxide, which the added thickness mostly repeats.", "note": "This is one small glass. Its step scatters from glass to glass by 0.6 to 1.2 V, depending on the layer, so only the mean of many is a prediction. A state's shares are as our DFT code divides it among the atoms, and another division would give other shares.", "caution": "Some of these results are doubtful; see the notes after them.", "zero_of_the_shifts": "The blank only adds HfO₂ to HfO₂, which should shift nothing, yet its vacuum step lies 0.26 ± 0.05 V from that of the stack with no layer, for an unknown cause. So the zero of these shifts is unsure by about that much, and those from the blank were mostly more negative than the measured ones. This layer's mean shift is negative from the blank and positive from the stack with no layer, so the calculation doesn't show which way it moves a threshold.", "threshold_shift_of_all_cells_V": {"mean": -0.138, "standard_error": 0.072, "cells": 128, "mean_from_the_stack_with_no_layer": 0.127}, "r2SCAN": {"vacuum_step_hafnia_less_silica_eV": -0.82, "slab_gap_eV": 3.33, "highest_filled_state_shares": {"Si": 0.0, "O": 0.95, "Hf": 0.04, "Tb": 0.0, "Nb": 0.0}, "lowest_empty_state_shares": {"Si": 0.01, "O": 0.32, "Hf": 0.0, "Tb": 0.01, "Nb": 0.65}, "threshold_shift_V": -1.582, "largest_force_left_eV_per_angstrom": 0.189, "dopants": {"Nb": {"effective_coordination_number": 4.2, "oxygen_bond_angstrom": 1.877, "share_of_its_oxygens_on_Si": 0.47, "share_of_its_oxygens_on_Hf": 0.29}, "Tb": {"effective_coordination_number": 5.52, "oxygen_bond_angstrom": 2.266, "share_of_its_oxygens_on_Si": 0.32, "share_of_its_oxygens_on_Hf": 0.58}}, "Si_O_Si_bridges": 40, "oxygens_on_one_Si": 16, "O_O_bonds": 0}, "structure_from_the_learned_potentials": {"cell_angstrom": [10.5, 10.5, 30.0], "elements": "Si O O O O O Si Si Si O O Si O O O O Si O Si O O Si Si O O O Si O O Si O O Si Si O Si O Si O O Si Si Si O O O O O Si O O O O O O O O O Si O O O Si O Si O Si O O O Si O Hf Hf Hf O O O O O O O O O O O O Hf Hf Hf O O Hf Hf Hf O Hf Hf O Hf Hf O O O O O Hf O O O Hf Hf O Hf O O O Hf O Hf O O O O O O O O Hf O O O O O O Hf Hf Hf O Hf O O O O O O O O O Tb O Nb O O O Nb Tb Tb O Nb O Tb O O Nb O O O", "tags": "111000101110100101011000000101000111100011001001010100101011011010010101222211222112211111121122212121211122111121112212211112222212212122211122111111111111111111111111", "positions_angstrom": [[9.863, 6.252, 11.217], [8.979, 5.435, 10.111], [5.406, 9.624, 10.423], [1.648, 9.165, 5.836], [3.771, 7.743, 5.458], [7.476, 1.032, 6.099], [5.319, 9.637, 16.362], [8.667, 5.42, 8.512], [3.899, 7.093, 17.113], [4.897, 3.329, 13.362], [6.418, 3.626, 11.197], [5.131, 8.196, 6.245], [8.794, 3.007, 15.539], [7.151, 5.95, 8.393], [3.136, 3.356, 7.402], [8.861, 9.442, 12.173], [9.757, 3.975, 6.49], [9.139, 6.671, 12.623], [4.71, 3.02, 7.374], [4.536, 1.82, 11.181], [1.685, 4.225, 9.626], [0.182, 9.459, 6.452], [2.316, 7.725, 6.155], [6.136, 0.165, 8.122], [9.752, 8.157, 6.115], [8.655, 4.036, 7.679], [6.038, 0.501, 6.562], [2.856, 10.457, 10.959], [9.465, 2.635, 5.685], [0.912, 3.719, 11.007], [4.958, 1.707, 6.436], [1.26, 6.576, 5.735], [10.224, 6.617, 6.3], [3.919, 9.198, 10.919], [6.796, 9.953, 16.94], [5.762, 2.408, 10.353], [0.004, 1.335, 13.904], [5.891, 5.716, 7.404], [1.317, 1.88, 8.703], [0.708, 3.971, 7.207], [6.635, 10.282, 9.6], [6.061, 4.232, 12.671], [0.189, 0.71, 8.862], [9.818, 6.382, 7.872], [7.27, 4.22, 13.789], [0.458, 9.828, 8.028], [9.933, 0.17, 5.736], [6.943, 1.251, 10.297], [9.016, 1.282, 6.453], [10.073, 2.855, 11.029], [6.062, 6.858, 6.23], [10.222, 0.066, 10.323], [9.345, 1.273, 8.073], [4.539, 5.926, 8.295], [3.503, 7.878, 10.057], [2.402, 7.455, 7.765], [10.101, 7.755, 10.517], [9.585, 5.311, 5.562], [3.077, 1.424, 11.716], [2.049, 2.657, 11.598], [4.741, 8.423, 7.816], [4.017, 8.608, 12.422], [7.486, 2.769, 14.629], [5.104, 2.772, 8.918], [9.301, 9.163, 10.646], [5.697, 9.625, 5.739], [1.774, 3.389, 8.272], [0.594, 5.239, 11.62], [5.662, 4.224, 6.804], [5.644, 5.778, 12.387], [3.788, 7.325, 8.572], [7.972, 9.35, 9.678], [4.445, 4.543, 24.102], [7.945, 9.796, 24.12], [6.195, 1.879, 23.005], [7.945, 0.764, 22.728], [1.426, 5.151, 19.455], [9.756, 10.041, 20.752], [6.196, 8.501, 24.489], [4.446, 3.29, 22.517], [7.949, 8.545, 22.535], [7.975, 7.532, 18.726], [3.237, 1.147, 13.308], [6.193, 5.69, 24.534], [6.192, 0.444, 24.541], [0.538, 2.817, 18.624], [6.176, 1.953, 20.829], [1.619, 4.353, 17.563], [4.374, 8.313, 20.418], [6.505, 6.118, 19.025], [6.287, 7.264, 20.82], [4.445, 0.763, 22.72], [4.826, 3.758, 17.074], [0.878, 3.534, 20.478], [4.444, 9.797, 24.117], [0.944, 0.764, 22.721], [0.945, 4.544, 24.107], [7.988, 3.509, 20.352], [4.447, 8.543, 22.533], [6.466, 0.646, 18.757], [7.943, 4.543, 24.105], [5.345, 2.305, 18.406], [2.695, 0.447, 24.538], [3.623, 2.608, 15.846], [6.035, 9.713, 20.087], [7.464, 1.623, 13.529], [2.696, 7.133, 23.014], [9.691, 3.251, 24.48], [3.484, 3.793, 18.597], [0.255, 8.316, 18.606], [4.538, 3.063, 20.262], [0.954, 8.975, 20.376], [9.698, 8.503, 24.49], [8.061, 8.782, 20.438], [9.71, 2.163, 20.869], [7.987, 2.123, 18.883], [7.946, 6.018, 22.722], [9.694, 1.882, 23.009], [4.414, 10.305, 17.559], [9.696, 7.134, 23.015], [2.697, 5.692, 24.535], [3.038, 9.567, 19.731], [9.688, 7.523, 20.936], [9.654, 4.628, 20.761], [2.698, 2.429, 20.871], [2.696, 3.252, 24.473], [0.94, 3.291, 22.523], [9.696, 0.446, 24.542], [2.695, 1.88, 23.003], [7.944, 3.291, 22.52], [4.662, 7.12, 18.633], [9.695, 5.692, 24.535], [0.946, 6.016, 22.721], [2.595, 8.027, 17.17], [0.945, 8.542, 22.533], [9.792, 1.021, 19.162], [0.945, 9.798, 24.116], [6.196, 7.134, 23.013], [6.194, 3.249, 24.474], [2.416, 9.904, 17.757], [6.046, 4.528, 20.21], [1.102, 0.204, 19.089], [4.446, 6.016, 22.716], [2.695, 8.504, 24.487], [6.204, 5.208, 17.165], [8.274, 10.123, 18.89], [8.182, 4.921, 18.748], [8.496, 6.983, 15.544], [5.038, 0.002, 15.012], [10.009, 6.212, 19.234], [9.695, 0.647, 17.028], [4.977, 7.273, 13.354], [9.272, 9.332, 14.851], [6.159, 2.645, 15.621], [6.632, 8.163, 13.855], [4.532, 1.804, 14.519], [9.181, 1.269, 12.228], [8.921, 8.976, 17.044], [3.458, 5.534, 16.822], [0.278, 1.534, 15.7], [1.727, 0.396, 16.159], [8.509, 4.963, 16.492], [1.065, 3.176, 16.006], [0.007, 5.465, 17.17], [8.502, 7.982, 13.928], [5.001, 8.025, 16.225], [3.859, 6.527, 14.407], [2.632, 7.431, 20.944]]}, "structure_after_r2SCAN": {"cell_angstrom": [10.5, 10.5, 30.0], "elements": "Si O O O O O Si Si Si O O Si O O O O Si O Si O O Si Si O O O Si O O Si O O Si Si O Si O Si O O Si Si Si O O O O O Si O O O O O O O O O Si O O O Si O Si O Si O O O Si O Hf Hf Hf O O O O O O O O O O O O Hf Hf Hf O O Hf Hf Hf O Hf Hf O Hf Hf O O O O O Hf O O O Hf Hf O Hf O O O Hf O Hf O O O O O O O O Hf O O O O O O Hf Hf Hf O Hf O O O O O O O O O Tb O Nb O O O Nb Tb Tb O Nb O Tb O O Nb O O O", "tags": "111000101110100101011000000101000111100011001001010100101011011010010101222211222112211111121122212121211122111121112212211112222212212122211122111111111111111111111111", "positions_angstrom": [[9.932, 6.315, 11.2], [9.001, 5.493, 10.12], [5.483, 9.585, 10.49], [1.648, 9.165, 5.836], [3.771, 7.743, 5.458], [7.476, 1.032, 6.099], [5.664, 10.399, 16.229], [8.667, 5.42, 8.512], [4.161, 7.991, 17.048], [5.09, 3.725, 13.063], [6.556, 3.74, 10.928], [5.131, 8.196, 6.245], [9.015, 3.565, 15.398], [7.151, 5.95, 8.393], [3.136, 3.356, 7.402], [8.969, 9.533, 12.1], [9.757, 3.975, 6.49], [9.348, 6.842, 12.642], [4.71, 3.02, 7.374], [4.671, 1.869, 11.225], [1.687, 4.275, 9.588], [0.182, 9.459, 6.452], [2.316, 7.725, 6.155], [6.136, 0.165, 8.122], [9.752, 8.157, 6.115], [8.655, 4.036, 7.679], [6.038, 0.501, 6.562], [3.004, 10.467, 11.194], [9.465, 2.635, 5.685], [0.959, 3.751, 10.984], [4.958, 1.707, 6.436], [1.26, 6.576, 5.735], [10.224, 6.617, 6.3], [4.002, 9.155, 11.034], [7.163, 10.665, 16.748], [5.845, 2.431, 10.306], [0.377, 1.904, 13.88], [5.891, 5.716, 7.404], [1.317, 1.88, 8.703], [0.708, 3.971, 7.207], [6.655, 10.284, 9.603], [6.316, 4.51, 12.334], [0.189, 0.71, 8.862], [9.818, 6.382, 7.872], [7.558, 4.522, 13.38], [0.458, 9.828, 8.028], [9.933, 0.17, 5.736], [6.984, 1.254, 10.256], [9.016, 1.282, 6.453], [10.132, 2.875, 11.021], [6.062, 6.858, 6.23], [10.296, 0.087, 10.316], [9.345, 1.273, 8.073], [4.539, 5.926, 8.295], [3.517, 7.93, 10.056], [2.402, 7.455, 7.765], [10.152, 7.8, 10.444], [9.585, 5.311, 5.562], [3.207, 1.517, 11.78], [2.136, 2.682, 11.472], [4.741, 8.423, 7.816], [4.101, 8.45, 12.504], [7.732, 3.262, 14.47], [5.104, 2.772, 8.918], [9.355, 9.207, 10.575], [5.697, 9.625, 5.739], [1.774, 3.389, 8.272], [0.647, 5.277, 11.59], [5.662, 4.224, 6.804], [5.957, 6.068, 11.991], [3.788, 7.325, 8.572], [8.012, 9.366, 9.636], [4.784, 5.421, 23.951], [8.284, 10.673, 23.969], [6.534, 2.756, 22.854], [8.284, 1.641, 22.577], [1.799, 5.943, 19.301], [10.062, 10.905, 20.608], [6.536, 9.379, 24.339], [4.785, 4.168, 22.366], [8.288, 9.422, 22.384], [8.314, 8.372, 18.606], [3.332, 1.581, 13.393], [6.532, 6.568, 24.384], [6.531, 1.322, 24.39], [0.844, 3.646, 18.438], [6.514, 2.8, 20.624], [1.958, 5.193, 17.386], [4.722, 9.183, 20.288], [6.845, 6.963, 18.89], [6.619, 8.134, 20.676], [4.784, 1.64, 22.569], [5.152, 4.655, 16.804], [1.226, 4.335, 20.312], [4.784, 10.675, 23.966], [1.284, 1.642, 22.57], [1.284, 5.422, 23.957], [8.344, 4.352, 20.221], [4.786, 9.42, 22.383], [6.782, 1.505, 18.592], [8.283, 5.42, 23.955], [5.708, 3.188, 18.17], [3.034, 1.325, 24.387], [3.805, 3.585, 15.651], [6.37, 10.58, 19.944], [7.779, 1.937, 13.587], [3.036, 8.01, 22.864], [10.031, 4.129, 24.33], [3.859, 4.659, 18.377], [0.564, 9.203, 18.49], [4.897, 3.944, 20.046], [1.287, 9.853, 20.254], [10.037, 9.381, 24.34], [8.378, 9.644, 20.291], [10.04, 3.002, 20.713], [8.348, 2.998, 18.691], [8.285, 6.896, 22.571], [10.033, 2.759, 22.858], [4.845, 11.129, 17.471], [10.036, 8.012, 22.865], [3.036, 6.569, 24.384], [3.413, 10.489, 19.644], [10.028, 8.406, 20.806], [10.024, 5.458, 20.645], [3.06, 3.308, 20.698], [3.035, 4.129, 24.322], [1.28, 4.168, 22.373], [10.035, 1.324, 24.391], [3.034, 2.758, 22.853], [8.284, 4.169, 22.369], [4.999, 7.983, 18.506], [10.034, 6.569, 24.385], [1.286, 6.893, 22.57], [2.915, 9.0, 17.115], [1.285, 9.419, 22.383], [10.104, 1.834, 19.017], [1.284, 10.676, 23.965], [6.535, 8.011, 22.863], [6.533, 4.127, 24.324], [2.81, 10.872, 17.701], [6.391, 5.392, 20.095], [1.454, 1.1, 19.017], [4.786, 6.894, 22.566], [3.034, 9.381, 24.337], [6.575, 6.009, 17.076], [8.574, 10.975, 18.73], [8.538, 5.771, 18.686], [8.8, 7.467, 15.521], [5.323, 0.766, 14.912], [10.383, 7.06, 19.13], [10.091, 1.348, 16.885], [5.445, 7.334, 13.296], [9.553, 9.792, 14.607], [6.356, 3.352, 15.402], [6.937, 8.427, 13.67], [4.623, 2.495, 14.447], [9.439, 1.304, 12.396], [9.266, 9.717, 16.908], [3.665, 6.482, 16.699], [0.605, 2.369, 15.615], [2.186, 1.446, 16.126], [8.927, 5.484, 16.5], [1.187, 4.111, 15.814], [0.359, 6.325, 17.064], [8.815, 8.296, 13.854], [5.237, 8.81, 16.047], [5.071, 6.244, 14.588], [2.963, 8.314, 20.781]]}, "notes_on_the_results": {"known_limit": "Where our DFT code holds a lanthanide's 4f shell in the core, it uses pslibrary's PAW files with an added f projector. That projector was set by agreement with VASP, so a repeat in VASP isn't wholly independent. "}, "run_times": ["melt and quench of 2 cells with the learned potential PET-MAD, 64 runs (168 atoms): 2,110 to 5,756 s each on 4 vCPUs (AMD EPYC, Intel Xeon).", "r²SCAN relaxation in our DFT code, 128 runs (168 atoms): 141 to 1,227 s each on 16 vCPUs (AMD EPYC, Intel Xeon).", "HSE06 single point in our DFT code, 4 runs (168 atoms): 643 to 1,823 s each on 16 vCPUs (AMD EPYC, Intel Xeon)."]}